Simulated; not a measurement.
{"material": "amorphous Al₀.₈In₀.₂O₁.₅ on 4H-SiC", "family": "amorphous insulators on GaN and silicon carbide", "design": {"channel": "4H-SiC", "host": "Al", "guest": "In", "share": 0.2, "nitrogen": 0}, "what": "one cell of amorphous Al₀.₈In₀.₂O₁.₅", "formula": "Al40In10O75", "method": "Quenched from the melt with the learned potential PET-MAD, which also gave the vibrations, and relaxed with its cell in r²SCAN (our DFT code). The gap with vibrations is from one snapshot, so its difference from the gap at rest is noisy. A gap is at Γ. It passes over one filled level for every 20 anions, and up to as many empty ones that are spread over fewer than ten atoms. Our DFT code is version 0.2.0, and VASP is version 6.6.1, in our patched build r10. PET-MAD gives forces in two ways, as the gradient of its energy and by a quicker direct prediction, which needn't agree with it. This cell was quenched with the gradient, and the glasses in the method's own check against measurements with the direct forces. The optical permittivity is from r²SCAN in VASP.", "check_against_measurements": {"summary": "Barriers for holes were compared with 18 photoemission values from three groups, mostly of simple oxides on GaN. A change of insulator within one group's values was 0.63 eV off, against 1.03 eV for predicting no change, but among the metal oxides alone it was hardly better than predicting no change. Barriers for electrons failed the same check (1.6 eV off, no better than no change), and oxynitrides, the interface's own dipole and the other properties are unchecked.", "properties": {"barrier for holes": {"bar": "missed, with an error in a change of 0.63 eV, where 0.5 was allowed and predicting no change gives 1.03", "least_change_taken_as_resolved": "0.65 eV"}}, "failed": {"barrier for electrons": "an error in a change of 1.63 eV, against a bar of 0.50 and 1.60 for predicting no change"}}, "known_limit": "Against 12 measured cases on GaN and SiC, ten of this method's conduction edges were within about 0.8 eV, as often high as low. MgO's was about 3 eV too low, and that of an oxide of Al and Ti 1.5 eV too high. So a change in the barrier for electrons between insulators was no better than predicting none.", "caveats": ["By our own rule, a cell is partly crystallised if its cations' strongest Bragg peak is over half a perfect crystal's. Glassy ones have 0.15 to 0.4 of it, and some lie between.", "The hybrid's gaps of these glasses can miss those of real films by about 2 eV either way. Silica's is 9.9 eV against a measured 8.9 (Afanas'ev and Stesmans, 2000), and MgO's barriers on GaN are 2.3 eV for holes and 0.1 for electrons, against a measured 1.2 and 2.8 (Supardan and colleagues, 2019)."], "quench_ps": 13.8, "partly_crystallised": false, "density_g_cm3": 3.741, "optical_permittivity_zz": 2.905, "gap_ev": {"r2scan": 3.226, "hse06": 4.328, "dielectric_dependent_pbe0": 6.016, "dielectric_dependent_pbe0_with_vibrations": 5.832}, "cations": {"Al": {"anions_around": 4.425, "median_bond_angstrom": 1.793}, "In": {"anions_around": 5.4, "median_bond_angstrom": 2.136}}, "largest_force_left_ev_angstrom": 0.027, "structure_from_learned_potential": {"lattice_angstrom": [[11.46, 0.0, 0.0], [0.0, 11.46, 0.0], [0.0, 0.0, 11.46]], "sites_fractional": [["O", 0.6331, 0.0076, 0.0658], ["O", 0.362, 0.765, 0.2519], ["In", 0.361, 0.3468, 0.9226], ["O", 0.5864, 0.8714, 0.8286], ["Al", 0.9453, 0.7594, 0.4858], ["O", 0.2191, 0.3467, 0.0647], ["O", 0.9481, 0.3603, 0.5586], ["Al", 0.1086, 0.6913, 0.0596], ["Al", 0.7784, 0.5998, 0.4141], ["O", 0.3722, 0.1414, 0.4903], ["O", 0.9405, 0.2227, 0.7595], ["O", 0.5312, 0.6906, 0.1349], ["Al", 0.0712, 0.1752, 0.2813], ["Al", 0.0085, 0.022, 0.9231], ["O", 0.7864, 0.1854, 0.9477], ["Al", 0.4245, 0.6663, 0.556], ["O", 0.482, 0.2711, 0.304], ["In", 0.1871, 0.6861, 0.6716], ["O", 0.7177, 0.5041, 0.5218], ["Al", 0.3215, 0.5258, 0.3675], ["O", 0.0433, 0.8011, 0.3633], ["O", 0.7347, 0.803, 0.9773], ["O", 0.9098, 0.9929, 0.8028], ["Al", 0.5083, 0.7242, 0.3048], ["O", 0.197, 0.6081, 0.4137], ["O", 0.6183, 0.2516, 0.1181], ["Al", 0.421, 0.2767, 0.4421], ["O", 0.1784, 0.2642, 0.6199], ["O", 0.7165, 0.429, 0.9375], ["O", 0.3868, 0.9042, 0.025], ["O", 0.7879, 0.7448, 0.4894], ["Al", 0.4593, 0.5499, 0.12], ["Al", 0.5503, 0.2913, 0.7114], ["O", 0.2306, 0.4211, 0.8207], ["O", 0.8026, 0.4916, 0.2868], ["O", 0.3315, 0.5733, 0.6381], ["Al", 0.3005, 0.8339, 0.1325], ["Al", 0.0672, 0.6087, 0.3267], ["O", 0.3298, 0.5103, 0.2058], ["O", 0.8978, 0.6276, 0.9061], ["Al", 0.6961, 0.7647, 0.8315], ["O", 0.5158, 0.8504, 0.3951], ["Al", 0.6985, 0.5725, 0.2025], ["In", 0.0132, 0.9073, 0.2005], ["O", 0.0765, 0.5957, 0.7799], ["O", 0.4387, 0.6184, 0.4075], ["Al", 0.0235, 0.2502, 0.6263], ["O", 0.459, 0.5027, 0.9737], ["Al", 0.9267, 0.6402, 0.7453], ["O", 0.4782, 0.9454, 0.6021], ["Al", 0.5842, 0.4876, 0.8726], ["O", 0.1958, 0.9192, 0.2086], ["Al", 0.4403, 0.0014, 0.4316], ["Al", 0.332, 0.9127, 0.6623], ["O", 0.1493, 0.974, 0.9198], ["O", 0.3138, 0.7833, 0.5583], ["O", 0.968, 0.4134, 0.8849], ["O", 0.3948, 0.9993, 0.8044], ["O", 0.7129, 0.2838, 0.3401], ["O", 0.063, 0.466, 0.2476], ["O", 0.9322, 0.9093, 0.5475], ["Al", 0.8506, 0.7188, 0.0184], ["Al", 0.2584, 0.0507, 0.2813], ["O", 0.5961, 0.1338, 0.7421], ["O", 0.1229, 0.5469, 0.014], ["O", 0.9499, 0.2659, 0.2817], ["Al", 0.9314, 0.269, 0.9128], ["In", 0.6428, 0.8494, 0.5224], ["O", 0.1438, 0.6604, 0.2021], ["O", 0.546, 0.31, 0.886], ["O", 0.1635, 0.1333, 0.1647], ["In", 0.7811, 0.1311, 0.747], ["In", 0.5584, 0.8515, 0.0175], ["O", 0.5267, 0.3002, 0.552], ["Al", 0.1826, 0.4791, 0.1429], ["Al", 0.7801, 0.06, 0.0644], ["Al", 0.1046, 0.4836, 0.8754], ["O", 0.5655, 0.4524, 0.7209], ["O", 0.6358, 0.627, 0.822], ["O", 0.5891, 0.0591, 0.4115], ["O", 0.8876, 0.3755, 0.0797], ["In", 0.5736, 0.0948, 0.2239], ["O", 0.4096, 0.0334, 0.2635], ["O", 0.5786, 0.476, 0.1894], ["Al", 0.2747, 0.889, 0.9076], ["Al", 0.818, 0.4133, 0.6066], ["O", 0.9888, 0.0444, 0.3187], ["Al", 0.6572, 0.5691, 0.6623], ["Al", 0.8259, 0.182, 0.318], ["O", 0.3907, 0.2635, 0.7331], ["O", 0.7924, 0.5978, 0.0879], ["O", 0.1901, 0.1667, 0.3724], ["In", 0.2921, 0.3985, 0.6442], ["O", 0.9782, 0.7708, 0.0818], ["O", 0.2728, 0.8156, 0.7714], ["O", 0.5691, 0.6892, 0.6039], ["O", 0.0368, 0.1746, 0.9659], ["O", 0.2751, 0.9662, 0.4235], ["O", 0.3267, 0.3979, 0.4524], ["O", 0.9186, 0.9921, 0.0508], ["O", 0.05, 0.1176, 0.5478], ["Al", 0.9515, 0.037, 0.471], ["Al", 0.6035, 0.3362, 0.2459], ["Al", 0.1762, 0.2006, 0.0282], ["O", 0.2805, 0.1799, 0.9178], ["Al", 0.2145, 0.1289, 0.5268], ["O", 0.8182, 0.5347, 0.704], ["O", 0.938, 0.6159, 0.4095], ["O", 0.7287, 0.2891, 0.655], ["O", 0.2464, 0.0447, 0.6581], ["O", 0.8241, 0.7679, 0.7457], ["O", 0.6617, 0.6653, 0.3177], ["O", 0.2256, 0.7708, 0.0103], ["Al", 0.6663, 0.2884, 0.9805], ["Al", 0.9191, 0.4082, 0.2254], ["O", 0.8268, 0.1231, 0.4605], ["O", 0.7711, 0.0916, 0.2123], ["Al", 0.5414, 0.9898, 0.7409], ["Al", 0.8644, 0.902, 0.6859], ["Al", 0.314, 0.1301, 0.7738], ["Al", 0.8543, 0.4903, 0.977], ["In", 0.2328, 0.7953, 0.3822], ["In", 0.6628, 0.1986, 0.4996], ["O", 0.7235, 0.9639, 0.6527], ["O", 0.0103, 0.7144, 0.6203]]}, "structure_after_r2scan": {"lattice_angstrom": [[11.22, 0.153, 0.168], [0.153, 11.745, -0.299], [0.168, -0.299, 11.556]], "sites_fractional": [["O", 0.6112, 0.0639, 0.0636], ["O", 0.3557, 0.7561, 0.2448], ["In", 0.3653, 0.3466, 0.9117], ["O", 0.6009, 0.8908, 0.8212], ["Al", 0.945, 0.76, 0.5051], ["O", 0.2214, 0.3377, 0.0556], ["O", 0.9536, 0.3573, 0.5455], ["Al", 0.092, 0.6923, 0.0872], ["Al", 0.7728, 0.6052, 0.4291], ["O", 0.3846, 0.1352, 0.4757], ["O", 0.9662, 0.2362, 0.7427], ["O", 0.5392, 0.6424, 0.161], ["Al", 0.0777, 0.1667, 0.2717], ["Al", 0.9826, 0.0463, 0.9101], ["O", 0.7997, 0.2289, 0.9121], ["Al", 0.4163, 0.6584, 0.5504], ["O", 0.5176, 0.2534, 0.2979], ["In", 0.1801, 0.6859, 0.6725], ["O", 0.72, 0.5069, 0.5271], ["Al", 0.3169, 0.5106, 0.3685], ["O", 0.0406, 0.8424, 0.4124], ["O", 0.7127, 0.8082, 0.0054], ["O", 0.8849, 0.0154, 0.7963], ["Al", 0.5014, 0.7065, 0.303], ["O", 0.1873, 0.5896, 0.4169], ["O", 0.7055, 0.255, 0.1183], ["Al", 0.4392, 0.268, 0.4334], ["O", 0.1897, 0.2626, 0.598], ["O", 0.7079, 0.4562, 0.9529], ["O", 0.3547, 0.9086, 0.0098], ["O", 0.7871, 0.7402, 0.5087], ["Al", 0.4583, 0.519, 0.1302], ["Al", 0.5654, 0.3036, 0.7037], ["O", 0.2333, 0.4321, 0.8176], ["O", 0.7784, 0.4445, 0.2684], ["O", 0.3238, 0.5692, 0.6312], ["Al", 0.305, 0.8335, 0.1317], ["Al", 0.0608, 0.5798, 0.3312], ["O", 0.3179, 0.4953, 0.2084], ["O", 0.8812, 0.6384, 0.9205], ["Al", 0.6888, 0.774, 0.8608], ["O", 0.5055, 0.8314, 0.3946], ["Al", 0.6822, 0.5589, 0.2036], ["In", 0.0245, 0.9562, 0.137], ["O", 0.0803, 0.6326, 0.811], ["O", 0.4285, 0.6091, 0.4021], ["Al", 0.0329, 0.2465, 0.6037], ["O", 0.4509, 0.4993, 0.978], ["Al", 0.9201, 0.6499, 0.7626], ["O", 0.4678, 0.9369, 0.5983], ["Al", 0.5804, 0.5105, 0.8801], ["O", 0.1942, 0.9187, 0.2125], ["Al", 0.4441, 0.9816, 0.4369], ["Al", 0.3193, 0.9072, 0.6486], ["O", 0.1011, 0.9549, 0.9447], ["O", 0.3004, 0.7748, 0.5569], ["O", 0.9723, 0.4372, 0.8698], ["O", 0.4428, 0.0392, 0.8056], ["O", 0.7331, 0.2503, 0.3639], ["O", 0.058, 0.4514, 0.2409], ["O", 0.9345, 0.9029, 0.5824], ["Al", 0.8327, 0.7281, 0.0432], ["Al", 0.2683, 0.0271, 0.296], ["O", 0.6169, 0.1407, 0.6976], ["O", 0.1205, 0.5498, 0.0298], ["O", 0.9485, 0.2502, 0.2658], ["Al", 0.9461, 0.2943, 0.8973], ["In", 0.6333, 0.8325, 0.5154], ["O", 0.1163, 0.6736, 0.2312], ["O", 0.5556, 0.3011, 0.8894], ["O", 0.1431, 0.1236, 0.1374], ["In", 0.7988, 0.1645, 0.7391], ["In", 0.5099, 0.9754, 0.9572], ["O", 0.5369, 0.2968, 0.5465], ["Al", 0.1794, 0.4609, 0.1368], ["Al", 0.7603, 0.1073, 0.0861], ["Al", 0.109, 0.5063, 0.8788], ["O", 0.563, 0.4604, 0.7324], ["O", 0.6239, 0.6428, 0.8256], ["O", 0.5954, 0.0296, 0.4237], ["O", 0.9106, 0.3801, 0.0576], ["In", 0.5776, 0.0837, 0.251], ["O", 0.4177, 0.0043, 0.2611], ["O", 0.5766, 0.4397, 0.1864], ["Al", 0.2288, 0.8683, 0.9194], ["Al", 0.8249, 0.4215, 0.6049], ["O", 0.9897, 0.0443, 0.3071], ["Al", 0.6533, 0.5759, 0.6704], ["Al", 0.8475, 0.1445, 0.3305], ["O", 0.4002, 0.2729, 0.7296], ["O", 0.8038, 0.6006, 0.1143], ["O", 0.2014, 0.1553, 0.3554], ["In", 0.2972, 0.3961, 0.638], ["O", 0.967, 0.7886, 0.0912], ["O", 0.2609, 0.8361, 0.772], ["O", 0.5584, 0.6817, 0.6024], ["O", 0.042, 0.1848, 0.9396], ["O", 0.2768, 0.9577, 0.4342], ["O", 0.3388, 0.3869, 0.4435], ["O", 0.8937, 0.0383, 0.0374], ["O", 0.0658, 0.1038, 0.5336], ["Al", 0.9775, 0.9945, 0.4701], ["Al", 0.6569, 0.329, 0.2582], ["Al", 0.1744, 0.1991, 0.0147], ["O", 0.2853, 0.1783, 0.9067], ["Al", 0.2273, 0.122, 0.5198], ["O", 0.8179, 0.5444, 0.7077], ["O", 0.9296, 0.6192, 0.4021], ["O", 0.7342, 0.3106, 0.66], ["O", 0.2615, 0.0512, 0.6607], ["O", 0.8221, 0.7792, 0.7699], ["O", 0.6625, 0.6477, 0.333], ["O", 0.2115, 0.7629, 0.026], ["Al", 0.6795, 0.3111, 0.9796], ["Al", 0.9153, 0.3844, 0.2091], ["O", 0.844, 0.0906, 0.4735], ["O", 0.7648, 0.0629, 0.229], ["Al", 0.5664, 0.9937, 0.7111], ["Al", 0.8381, 0.9058, 0.6992], ["Al", 0.336, 0.1383, 0.7651], ["Al", 0.8563, 0.5043, 0.9833], ["In", 0.2136, 0.7839, 0.3719], ["In", 0.6719, 0.1692, 0.5117], ["O", 0.7034, 0.9466, 0.6372], ["O", 0.004, 0.6892, 0.624]]}, "run_times": ["r²SCAN and HSE06 on the channel's crystal in our DFT code (8 atoms): 8 s on 16 vCPUs (Intel Xeon).", "melt and quench of the insulator on the channel with PET-MAD, 10 runs (295 atoms): 730 to 3,241 s each on 16 vCPUs (AMD EPYC, Intel Xeon).", "r²SCAN relaxation of the stack in our DFT code, 10 runs (391 atoms): 128 to 475 s each on 16 vCPUs (AMD EPYC, Intel Xeon).", "melt, quench and vibrations of the glass with PET-MAD, on its energy's gradient, 6 runs (125 atoms): 5,043 to 5,332 s each on 4 vCPUs (AMD EPYC).", "r²SCAN relaxation of the glass in our DFT code, 6 runs (125 atoms): 75 to 488 s each on 16 vCPUs (AMD EPYC, Intel Xeon).", "levels of the glass in our DFT code, once with HSE06 and twice with dielectric-dependent PBE0, 6 runs (125 atoms): 154 to 450 s each on 16 vCPUs (AMD EPYC, Intel Xeon)."]}